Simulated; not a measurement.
{"formula": "ZnMnIn2F6", "space_group": "Fm-3m", "property": "band gap and magnetic moments under pressure", "method": {"name": "r²SCAN+U (U = 1.7 eV on Mn), from cells of slightly less and more volume with the shape and atoms relaxed, at 0 K", "program": "dft", "known_error": "In our tests of r²SCAN on nine mostly stiff crystals without moments, the gap's dE/d ln V was on average 1.0 eV from the measured one and its dE/dP 7 meV per GPa, though a soft crystal's error per GPa can be many times that, and those tests say nothing of a magnet's slopes."}, "notes": ["The remaining notes are on the crystal's structure and ground state.", "In our tests on five chlorides and bromides, the gap in r²SCAN with a U was up to 1.5 eV too narrow. We have tested no fluoride, whose gap may be several eV too narrow.", "r²SCAN+U can choose the wrong magnetic order, or give one to a crystal that really has none."], "values": {"gap_slope_with_pressure_meV_per_GPa": -18.4, "gap_slope_with_log_volume_eV": 1.47, "least_direct_gap_slope_with_log_volume_eV": 1.46, "log_moment_slope_with_log_volume": 0.01, "hydrostatic_bulk_modulus_GPa": 79.6}, "structure": {"cell": {"a": 8.356}, "sites": [["Zn", "4a", 0, 0, 0], ["Mn", "4b", 0.5, 0.5, 0.5], ["In", "8c", 0.25, 0.25, 0.25], ["F", "24e", 0.2451, 0, 0]], "relaxed_in": "r²SCAN+U (U = 1.7 eV on Mn)", "starting_structure": "a calculated one from the Alexandria database"}, "ground_state": {"method": "r²SCAN+U", "program": "dft", "energy_above_hull_meV_per_atom": 62, "band_gap_eV": 3.09, "magnetic_order": "antiferromagnetic"}, "notes_on_the_results": {"notes": ["With 2% less and more volume (steps of 0.02 in ln V), and the shape and atoms relaxed, in the same magnetic order, the pressure changes by +1.67 and −1.52 GPa, which is a bulk modulus of 79.6 GPa.", "The r²SCAN+U gap changes by −30 meV when squeezed and by +29 meV when stretched, so dE/d ln V is 1.47 eV and dE/dP is −18.4 meV per GPa.", "The gap stays direct, so the least direct gap has nearly the same slope.", "The integral of the spin density's size, which is 0.50 μB per atom, changes by −0.01% when squeezed and by +0.01% when stretched, so d ln m/d ln V is 0.01."]}, "run_times": {"this_property": ["r²SCAN+U relaxation in a fixed cell, 5 runs (20 atoms, 150 k-points, spin-polarised): from 11 s (3 steps) to 16 s (2 steps) on 16 vCPUs (AMD EPYC), summing to 68 s.", "r²SCAN+U single point with band energies, 3 runs (20 atoms, 150 k-points, bands at 16 k-points, spin-polarised): 8 to 12 s each on 16 vCPUs (AMD EPYC), summing to 31 s.", "Together these used 26 vCPU-minutes."]}}